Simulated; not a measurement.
{"formula": "KW2O2Br6", "space_group": "Immm", "property": "magnetic ground state among collinear orders", "method": {"name": "r²SCAN+U+rVV10 (U = 3 eV on W)", "program": "dft", "known_error": "On oxides and halides with a U in our tests, it told rightly whether a magnet has a net moment or is an antiferromagnet in 158 of 184, missed measured ordered moments by 0.3 μB on average, and gave an order to 10 of 11 that really have none. Its competing phases and elements may have used any of our builds. Put on one zero, their energies agreed within 0.13 meV per atom in nine of ten, but about one magnetic run in fifty ended in another state."}, "notes": ["The moments are spins alone, and a site's is that within a sphere whose radius is about 0.4 of its atom's shortest bond. That holds only a third to three quarters of a 4d or 5d ion's spin.", "The values with spin–orbit coupling rest on a further run, with no atom moved and the spins started along c. All the others leave it out.", "The magnetic orders were compared without spin–orbit coupling, which is strong on W, and can change which is lowest.", "A U can give moments to a compound with one d electron that really has none, as it does the metal SrVO₃, and VO₂, whose ions really pair."], "caution": "Some of these results are doubtful; see the notes after them.", "values": {"magnetic_order": "antiferromagnetic", "kind_of_order_is_decided_in_this_method": true, "net_moment_μB_per_formula_unit": 0.0, "site_moments_μB": {"W": [0.68, -0.68], "O": [0.15, -0.15]}, "with_spin_orbit": {"sizes_of_spin_moments_μB": {"W": 0.66, "O": 0.15}}, "without_it_on_the_same_k_points": {"sizes_of_spin_moments_μB": {"W": 0.68, "O": 0.16}}, "list_of_orders": [{"order": "the ground state's order (spins opposed in none of the W–W pairs at 3.79 Å, none at 3.81 Å and half at 7.00 Å)", "energy_meV_per_magnetic_atom": -6.8}, {"order": "spins opposed in none of the W–W pairs at 3.79 Å, none at 3.81 Å and all at 7.00 Å", "energy_meV_per_magnetic_atom": -4.6}, {"order": "spins opposed in none of the W–W pairs at 3.79 Å, all at 3.81 Å and none at 7.00 Å", "energy_meV_per_magnetic_atom": -1.1}, {"order": "spins opposed in none of the W–W pairs at 3.79 Å, all at 3.81 Å and all at 7.00 Å", "energy_meV_per_magnetic_atom": 0}, {"order": "spins opposed in all of the W–W pairs at 3.79 Å, all at 3.81 Å and half at 7.00 Å (0.5 μB on W)", "energy_meV_per_magnetic_atom": 201}]}, "structure": {"cell": {"a": 3.793, "b": 11.291, "c": 12.936}, "sites": [["K", "2a", 0, 0, 0], ["W", "4h", 0, 0.1712, 0.5], ["O", "4g", 0, 0.3325, 0], ["Br", "4i", 0, 0, 0.3613], ["Br", "8l", 0, 0.3252, 0.3586]], "relaxed_in": "r²SCAN+U+rVV10 (U = 3 eV on W)", "starting_structure": "a calculated one, made by putting other elements into a structure from the Materials Project or the Crystallography Open Database and relaxing it with the learned potential PET-OMat"}, "ground_state": {"method": "r²SCAN+U+rVV10", "program": "dft", "energy_above_hull_meV_per_atom": 16}, "notes_on_the_results": {"notes": ["By their coarse meshes of k-points, the list's energies can be several meV off.", "The crystal's relaxation began in space group C2/m with 11 atoms in the primitive cell, and ended within 0.03 Å of the higher symmetry of space group Immm.", "Spins are parallel out to 5.42 Å, and opposed in half of the W–W pairs at 6.97 Å and in all at 7.43 Å. The spins form (011) layers 2.9 to 5.6 Å apart, two up and two down. The pairs that O bridges at over 140° are W–O–W at 3.79 Å (178°), all parallel.", "This is the lowest state found from 17 collinear starts. The list's distances and energies, per W, are from rougher runs with fewer k-points, on the structure relaxed from parallel spins. With the two compared states relaxed and with the full k-points, this state lies 13.6 meV per W below the state that parallel spins led to. Some spins of a parallel start turned over by themselves, so there is no relaxed parallel state to compare with. The list leaves out further states, from +0.9 up.", "The electrons with a U may settle in several states, and this is the lowest that a search found in this cell. A run that starts from free atoms' orbitals, with high parallel spins, ends instead in another metallic state. That lies 15 meV per atom above the lowest state that a search of the orbitals finds, with both on a starting guess that a learned potential had relaxed and DFT hadn't.", "The ground state's Fermi level lies about 0.7 eV above a gap of about 0.6 eV, with 2 electrons between them for every 22 atoms.", "A U works against bonds between atoms of Mo or W, and favours moments in their place. In our tests the U stretched the Mo–Mo pairs of four halides 0.6 to 0.7 Å beyond their measured lengths, which r²SCAN alone missed by 0.2 to 0.3. It stretched two other crystals' by 0.2, and left several as they were. In this crystal, atoms of Mo or W have moments, and their polyhedra share edges or faces. Not all such neighbours really bond. But if these do, their moments, their couplings and the gap may be false, and a form with shorter bonds may be more stable. An oxide may also seem much more stable than it is: of 36 with such moments, the U lowered the energy above the hull in 28, and by over 100 meV per atom in 11.", "The crystal comes out as a metal with its U, which suits insulators: a U favours moments, and an order of charges or orbitals that would open a gap can be missed."]}}